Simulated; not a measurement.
{"formula": "MoSeS", "space_group": "P-6m2", "property": "point defect", "of": {"defect": "Se on S's site"}, "method": {"name": "r²SCAN+rVV10 supercell at one k-point, searched from several starting structures in PBEsol, corrected for its size, and set against HSE06's band edges", "program": "VASP 6.6.1, with our DFT code for the band edges and the permittivity, and pydefect 0.10.1 for the correction", "known_error": "This sort of defect wasn't checked systematically, but donors' levels deeper than 0.1 eV were 0.4 eV from measured ones on average, and anion vacancies' 0.6 eV; formation energies were 0.5 eV off for Schottky and Frenkel pairs, nearly all in halides, and a like calculation of neutral oxygen vacancies was 0.8 eV off."}, "notes": ["Charges from +2 to −2 were calculated, in a supercell of 54 atoms whose images lie 9.7 Å apart. There, at one mean-value k-point, away from Γ, VASP relaxed 13 defect structures with PBEsol, and then, with r²SCAN+rVV10, the best at each charge that the defect held. A relaxation stops, often at its first step in the second functional, once it is predicted to gain under 4 meV more in the first or 8 meV in the second, and that gain is counted. One that runs out of steps may have up to 50 meV left. The size correction (after Kumagai and Oba) uses a static permittivity of 6.4 to 15.8 by axis."], "caution": "Some of these results are doubtful; see the notes after them.", "values": {"host_band_gap_eV": 0.99, "stable_charges": [0], "transition_levels": [], "formation_energy_with_fermi_level_at_valence_band_top_eV": {"0": -0.07, "-1": 1.47}, "formation_energy_with_fermi_level_in_mid_gap_eV": -0.07, "growth_for_these_energies": {"favours_the_defect": "most", "chemical_potentials_from_elements_at_0_K_eV": {"Se": 0.0, "S": -0.35}, "in_equilibrium_with": ["the phases into which the crystal would decompose, in its place", "solid MoS₂ from the Materials Project", "solid Mo₃Se₄S₂ from our own calculations"]}}, "structure": {"cell": {"a": 3.237, "c": 12.766}, "sites": [["Mo", "1a", 0, 0, 0], ["Mo", "1d", "1/3", "2/3", 0.5], ["Se", "2g", 0, 0, 0.3683], ["S", "2h", "1/3", "2/3", 0.1204]], "relaxed_in": "r²SCAN+rVV10", "starting_structure": "a calculated one from the Alexandria database"}, "ground_state": {"method": "r²SCAN+rVV10", "program": "our DFT code", "energy_above_hull_meV_per_atom": 13, "magnetic_order": "none"}, "notes_on_the_results": {"notes": ["Aligned by the mean electrostatic potential, HSE06's valence-band top lies 0.25 eV below r²SCAN+rVV10's, and its conduction-band bottom 0.06 eV above r²SCAN+rVV10's, whose gap is 0.67 eV with the supercell's settings. Unless it is said below, a deep level stays put while those edges move, so its depth changes by that edge's shift.", "The defect is neutral at every Fermi level, with no level in the gap.", "At a charge of 0, it has 3 Mo at 2.54 Å, where S had 3 Mo at 2.42 Å.", "These energies put the crystal 13 meV per atom above its competing phases of other formulas, which is within the functional's error, so it is taken as level with them, which narrows the chemical potentials' range or fixes them.", "With the Fermi level at the valence-band top, the formation energy is 3.23 eV at a charge of −2. By these runs that charge is never stable, and in a larger cell the defect may not keep it.", "When neutral it costs about nothing, so it mixes freely with the host.", "At a charge of −1, where it isn't stable, the last carriers may be the band's own, which only so small a cell holds near the defect. An electron that might trap itself beside it wasn't sought. Only the nearest neighbours are listed, so longer bonds may be left out.", "The remaining notes are on the crystal's structure and ground state.", "At its size, the gap in r²SCAN+rVV10 is typically 20 to 40% too narrow, by our tests, and can be under half the real one."]}, "run_times": {"this_property": ["Our DFT code, r²SCAN single point, 2 runs (6 atoms): 5 s (98 k-points) and 7 s (432 k-points) on 4 vCPUs (AMD EPYC).", "Our DFT code, r²SCAN single point with band energies, 3 runs (6 atoms): from 6 s (300 k-points, bands at 13 k-points) to 13 s (300 k-points, bands at 124 k-points) on 4 vCPUs (AMD EPYC), summing to 30 s.", "Our DFT code, HSE06 single point with band energies (6 atoms, 243 k-points, bands at 2 k-points): 40 s on 16 vCPUs (AMD EPYC).", "Our DFT code, HSE06 single point (6 atoms, 243 k-points): 28 s on 16 vCPUs (AMD EPYC).", "Our DFT code, r²SCAN DFPT Γ-point phonons, permittivity and Born charges with their ground state (6 atoms, 300 k-points, further k-points of its own for the field's response): 24 s on 16 vCPUs (AMD EPYC).", "pydefect, finite-size charge corrections, 13 runs: 2 to 3 s each on 4 vCPUs (AMD EPYC), summing to 29 s.", "Its runs, timed or not, include those on the perfect crystal, and any on an element, but not those behind its hull of competing phases."]}}